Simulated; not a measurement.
{"material": "W on BP(110)", "family": "semiconductors under one contact", "design": {"semiconductor": "BP", "face": "(110)", "contact": "W"}, "name": "W on BP(110)", "semiconductor": "BP", "semiconductor_face": "(110)", "contact": "W", "contact_structure": "bcc", "contact_space_group": "Im-3m", "spin": "none, so any magnetic order is left out", "terminating_element": null, "segregated_element": null, "method": "Periodic cells of alternating semiconductor and contact, each with two interfaces and its own orientation of the contact, which takes the strain. The learned potential PET-MAD chose each cell's endings and arrangement. Our DFT code then relaxed all but the semiconductor's middle in r²SCAN (PAW, 480 eV). A barrier joins r²SCAN's Fermi level to the bulk's HSE06 band edges through the electrostatic potential in that middle, with spin–orbit coupling in the valence edge. It and the interface energy are means of the cell's two interfaces. The interface energy is against the bulk semiconductor and the strained contact, whose strain energy is the learned potential's, at the chemical potentials given, which are in the middle of any range that is left free, and against the pure element for any added atoms. That with no reservoir has each cell at the potentials that favour it least, of those that the two crystals allow. A relaxation has settled once its forces are under 0.12 eV/Å and the next step promises under 0.03 eV, or once they are under 0.35 eV/Å and two steps have gained under 0.03 eV.", "check_against_measurements": {"summary": "The calculated electron barriers were compared with 84 published values, for cleanly laid metals and a few silicides on 16 semiconductors, and their difference between two semiconductors under one contact was 0.42 eV off (root mean square), or 0.38 eV without two partly finished cases. Diamond, SiC, GaN and ZnO were then set aside, as their barriers had been 0.6 to 1.2 eV off in separate checks of changing the contact, and on the other eleven it was 0.30 eV off, against 0.58 eV for predicting none, with barriers that were 0.16 eV too low on average, and nearly 0.4 eV on ZnS, ZnTe and CdTe. The difference between two contacts on one III–V crystal was worse than predicting none, and so was that between two nitrides or other such compounds on Si or Ge. On Ge, counting a later comparison, six of the seven contacts that were calculated under 0.35 eV measure 0.49 to 0.60. The ordered alloys, InAs, GaSb, AlSb, AlP, BP, BAs, BeTe, CdSe, the polar faces of CdS, compound contacts on any of these but Si and Ge, hole barriers, interface energies and the effect of changing the face are unchecked.", "properties": {"electron barrier": {"bar": "missed, with an error in a change of 0.42 eV, against a bar of 0.40 and 1.50 for predicting no change, once two partly finished cases are counted", "least_change_taken_as_resolved": "0.45 eV"}}, "failed": {"a barrier's change between two contacts on one III–V crystal": "an error in a change of 0.22 eV, against a bar of 0.40 and 0.17 for predicting no change", "a barrier's change between two nitrides or other such compounds on Si or Ge": "an error in a change of 0.36 eV, against a bar of 0.40 and 0.26 for predicting no change"}}, "notes": ["every interface is clean and at 0 K; the search lets the outer 3 to 4 Å of each crystal mix, which for a reactive metal can take up most or all of the contact, as that may be only 11 Å thick", "the search is short and can miss the lowest arrangement, and the barriers have no image lowering or band bending", "the k-mesh is shifted to leave out the zone's centre, so states at a band's very edge aren't sampled; a negative barrier means that the Fermi level lies in the band, and its size is rough", "VASP supplied the band edges' small steps from the k-mesh to the true extrema, and the spin–orbit shift"], "caution": "Some of these results are doubtful; see the notes after them.", "electron_barrier_eV": 1.17, "hole_barrier_eV": 0.78, "hse06_band_gap_eV": 1.95, "interface_energy_J_per_m2": 2.24, "interface_energy_with_no_reservoir_J_per_m2": 2.33, "values_are": "means over the cells", "cells_without_a_result": 0, "barrier_standard_error_eV": 0.18, "barrier_standard_error_is": "from these cells' scatter", "chemical_potentials_against_the_elements_eV": {"B": -0.48, "P": -0.48, "W": 0.0}, "cells": [{"contact_face": "(110)", "contact_strains_percent": [1.1, 1.1], "area_angstrom2": 29.0, "formula": "B32P32W24", "electron_barrier_eV": 0.99, "hole_barrier_eV": 0.96, "interface_energy_J_per_m2": 2.13, "k_mesh": [6, 6, 1], "largest_force_eV_per_angstrom": 0.033, "relaxation_settled": true, "thickest_mixed_layer_angstrom": 0.0, "contact_atoms": 24, "contact_atoms_over_3.6_angstrom_from_the_semiconductors": 16, "structure_from_the_learned_potential": {"lattice_angstrom": [[3.205, 4.532, 0.0], [-3.205, 4.532, 0.0], [-0.027, 2.265, 38.998]], "species": ["W", "W", "W", "W", "W", "W", "W", "W", "P", "P", "B", "B", "P", "P", "B", "B", "P", "B", "B", "P", "B", "P", "P", "B", "B", "P", "B", "P", "B", "P", "B", "P", "B", "P", "B", "P", "B", "P", "B", "P", "B", "P", "B", "P", "B", "P", "B", "P", "B", "P", "B", "P", "B", "P", "B", "P", "B", "P", "P", "B", "P", "P", "B", "B", "B", "B", "P", "P", "B", "B", "P", "P", "W", "W", "W", "W", "W", "W", "W", "W", "W", "W", "W", "W", "W", "W", "W", "W"], "cartesian_positions_angstrom": [[0.015, 7.662, -16.198], [0.014, 3.175, -16.197], [-1.605, 5.421, -16.145], [1.635, 5.422, -16.143], [0.017, 0.861, -14.0], [1.607, 3.141, -13.926], [-1.576, 3.141, -13.923], [0.017, 5.455, -13.919], [0.014, 3.72, -12.206], [0.012, 8.215, -12.1], [-0.89, 6.456, -12.095], [0.908, 6.457, -12.092], [-1.523, 5.674, -10.425], [1.541, 5.675, -10.424], [0.009, 0.117, -10.423], [0.01, 4.446, -10.35], [0.007, 7.984, -8.83], [1.576, 6.807, -8.821], [-1.562, 6.807, -8.821], [0.007, 3.34, -8.803], [0.005, 4.511, -7.216], [1.59, 5.666, -7.218], [-1.58, 5.666, -7.218], [0.005, 0.025, -7.217], [1.611, 2.267, -5.612], [0.003, 7.941, -5.615], [-1.606, 2.267, -5.612], [0.003, 3.393, -5.608], [0.0, 0.0, -4.006], [-1.602, 5.665, -4.006], [0.0, 4.532, -4.006], [1.602, 5.665, -4.006], [1.602, 2.266, -2.403], [0.0, 7.931, -2.403], [1.602, 6.798, -2.403], [0.0, 3.399, -2.403], [3.205, 4.532, -0.801], [-1.602, 5.665, -0.801], [0.0, 4.532, -0.801], [1.602, 5.665, -0.801], [1.602, 2.266, 0.801], [0.0, 7.931, 0.801], [-1.602, 2.266, 0.801], [0.0, 3.399, 0.801], [0.0, 0.0, 2.403], [-1.602, 5.665, 2.403], [0.0, 4.532, 2.403], [1.602, 5.665, 2.403], [1.602, 2.266, 4.006], [0.0, 7.931, 4.006], [1.602, 6.798, 4.006], [0.0, 3.399, 4.006], [-0.009, -0.002, 5.613], [-1.605, 5.655, 5.607], [0.004, 4.53, 5.613], [1.6, 5.672, 5.615], [-1.607, 2.286, 7.217], [0.013, 3.395, 7.218], [-0.023, 7.926, 7.218], [1.597, 2.239, 7.215], [-1.609, 5.599, 8.801], [1.596, 5.709, 8.829], [3.165, 4.533, 8.822], [0.026, 4.533, 8.822], [-1.61, 6.703, 10.349], [-1.61, 2.374, 10.422], [0.063, 3.398, 10.424], [-0.078, 7.93, 10.424], [2.492, 4.183, 12.092], [0.693, 4.182, 12.094], [1.593, 5.938, 12.099], [-1.611, 5.978, 12.204], [1.595, 3.184, 13.918], [0.005, 0.869, 13.924], [-0.02, 5.401, 13.924], [-1.61, 3.12, 14.0], [0.008, 7.682, 16.144], [-0.027, 3.15, 16.144], [-1.612, 5.436, 16.198], [1.592, 5.391, 16.199], [-0.013, 0.888, 18.381], [1.591, 3.151, 18.399], [-1.614, 3.152, 18.39], [-0.01, 5.417, 18.38], [1.592, 5.422, 20.618], [-0.012, 3.154, 20.61], [-0.012, 7.684, 20.6], [-1.616, 5.418, 20.619]]}, "structure_relaxed_in_r2scan": {"lattice_angstrom": [[3.205, 4.532, 0.0], [-3.205, 4.532, 0.0], [-0.017, 2.26, 38.991]], "species": ["W", "W", "W", "W", "W", "W", "W", "W", "P", "P", "B", "B", "P", "P", "B", "B", "P", "B", "B", "P", "B", "P", "P", "B", "B", "P", "B", "P", "B", "P", "B", "P", "B", "P", "B", "P", "B", "P", "B", "P", "B", "P", "B", "P", "B", "P", "B", "P", "B", "P", "B", "P", "B", "P", "B", "P", "B", "P", "P", "B", "P", "P", "B", "B", "B", "B", "P", "P", "B", "B", "P", "P", "W", "W", "W", "W", "W", "W", "W", "W", "W", "W", "W", "W", "W", "W", "W", "W"], "cartesian_positions_angstrom": [[0.007, 7.669, -16.196], [0.006, 3.179, -16.184], [-1.606, 5.428, -16.135], [1.616, 5.427, -16.132], [0.007, 0.833, -14.001], [1.613, 3.121, -13.922], [-1.602, 3.123, -13.921], [0.006, 5.42, -13.884], [0.006, 3.662, -12.207], [0.004, 8.26, -12.085], [-0.871, 6.496, -12.067], [0.881, 6.496, -12.067], [-1.52, 5.679, -10.42], [1.528, 5.679, -10.42], [0.004, 0.135, -10.416], [0.003, 4.438, -10.358], [0.002, 7.981, -8.831], [1.569, 6.803, -8.815], [-1.564, 6.803, -8.816], [0.002, 3.336, -8.801], [0.003, 4.509, -7.212], [1.586, 5.665, -7.215], [-1.581, 5.664, -7.215], [0.003, 0.024, -7.218], [1.61, 2.265, -5.61], [0.001, 7.939, -5.614], [-1.606, 2.266, -5.61], [0.002, 3.391, -5.607], [0.0, 0.0, -4.006], [-1.602, 5.665, -4.006], [0.0, 4.532, -4.006], [1.602, 5.665, -4.006], [1.602, 2.266, -2.403], [0.0, 7.931, -2.403], [1.602, 6.798, -2.403], [0.0, 3.399, -2.403], [3.205, 4.532, -0.801], [-1.602, 5.665, -0.801], [0.0, 4.532, -0.801], [1.602, 5.665, -0.801], [1.602, 2.266, 0.801], [0.0, 7.931, 0.801], [-1.602, 2.266, 0.801], [0.0, 3.399, 0.801], [0.0, 0.0, 2.403], [-1.602, 5.665, 2.403], [0.0, 4.532, 2.403], [1.602, 5.665, 2.403], [1.602, 2.266, 4.006], [0.0, 7.931, 4.006], [1.602, 6.798, 4.006], [0.0, 3.399, 4.006], [-0.007, -0.001, 5.61], [-1.603, 5.657, 5.607], [0.004, 4.53, 5.611], [1.601, 5.672, 5.614], [-1.605, 2.289, 7.218], [0.016, 3.397, 7.216], [-0.021, 7.93, 7.216], [1.6, 2.242, 7.212], [-1.606, 5.601, 8.801], [1.598, 5.714, 8.832], [3.166, 4.536, 8.816], [0.032, 4.535, 8.816], [-1.606, 6.701, 10.359], [-1.607, 2.398, 10.417], [0.074, 3.41, 10.42], [-0.083, 7.943, 10.419], [2.473, 4.225, 12.067], [0.721, 4.225, 12.068], [1.597, 5.989, 12.085], [-1.608, 5.923, 12.207], [1.596, 3.149, 13.884], [-0.011, 0.849, 13.922], [-0.001, 5.384, 13.922], [-1.61, 3.093, 14.002], [0.003, 7.688, 16.136], [-0.014, 3.155, 16.133], [-1.609, 5.439, 16.185], [1.594, 5.397, 16.197], [-0.01, 0.899, 18.371], [1.592, 3.157, 18.4], [-1.612, 3.162, 18.394], [-0.006, 5.423, 18.367], [1.594, 5.431, 20.622], [-0.008, 3.162, 20.598], [-0.007, 7.689, 20.592], [-1.614, 5.423, 20.625]]}}, {"contact_face": "(110)", "contact_strains_percent": [1.1, 1.1], "area_angstrom2": 43.6, "formula": "B34P36W36", "electron_barrier_eV": 1.35, "hole_barrier_eV": 0.59, "interface_energy_J_per_m2": 2.34, "k_mesh": [6, 4, 1], "largest_force_eV_per_angstrom": 0.104, "relaxation_settled": true, "thickest_mixed_layer_angstrom": 0.0, "contact_atoms": 36, "contact_atoms_over_3.6_angstrom_from_the_semiconductors": 24, "structure_from_the_learned_potential": {"lattice_angstrom": [[3.205, 4.532, 0.0], [-6.409, 4.532, 0.0], [-0.264, -3.187, 32.583]], "species": ["W", "W", "W", "W", "W", "W", "W", "W", "W", "W", "W", "W", "B", "P", "P", "B", "P", "P", "P", "P", "B", "B", "B", "B", "P", "B", "P", "B", "P", "B", "P", "B", "P", "B", "P", "B", "P", "B", "P", "B", "P", "B", "P", "B", "P", "B", "P", "B", "P", "B", "P", "B", "P", "B", "P", "B", "P", "B", "P", "B", "P", "B", "P", "B", "P", "B", "P", "B", "P", "B", "P", "B", "B", "B", "P", "P", "P", "P", "B", "P", "B", "P", "W", "W", "W", "W", "W", "W", "W", "W", "W", "W", "W", "W", "W", "W", "W", "W", "W", "W", "W", "W", "W", "W", "W", "W"], "cartesian_positions_angstrom": [[-3.0, 4.296, -12.989], [1.281, 5.758, -12.982], [-4.066, 7.32, -12.964], [-5.657, 5.036, -12.96], [-1.396, 6.536, -12.948], [-0.334, 3.53, -12.9], [-2.482, 2.671, -10.805], [-1.855, 8.086, -10.765], [-3.566, 5.877, -10.732], [0.186, 1.986, -10.712], [-0.9, 4.996, -10.686], [1.863, 4.312, -10.687], [-1.623, 1.476, -9.189], [-3.168, 4.13, -9.105], [0.206, 3.633, -8.905], [-4.747, 6.77, -8.857], [-3.105, 7.805, -8.775], [1.616, 5.612, -7.277], [-4.835, 5.684, -7.196], [-1.597, 5.738, -7.199], [-3.192, 4.618, -7.201], [-6.381, 4.487, -7.166], [-0.022, 4.55, -7.152], [-1.59, 6.805, -5.588], [-3.201, 3.407, -5.646], [1.596, 2.271, -5.594], [-3.197, 7.918, -5.576], [-1.601, 2.269, -5.653], [-0.004, 3.392, -5.598], [-3.205, 4.532, -4.006], [-1.602, 5.665, -4.006], [0.0, 0.0, -4.006], [-4.807, 5.665, -4.006], [0.0, 4.532, -4.006], [-1.602, 1.133, -4.006], [-1.602, 6.798, -2.403], [-3.205, 3.399, -2.403], [1.602, 2.266, -2.403], [-3.205, 7.931, -2.403], [-1.602, 2.266, -2.403], [0.0, 3.399, -2.403], [-3.205, 4.532, -0.801], [-1.602, 5.665, -0.801], [0.0, 0.0, -0.801], [-4.807, 5.665, -0.801], [0.0, 4.532, -0.801], [-1.602, 1.133, -0.801], [-1.602, 6.798, 0.801], [-3.205, 3.399, 0.801], [1.602, 2.266, 0.801], [-3.205, 7.931, 0.801], [-1.602, 2.266, 0.801], [0.0, 3.399, 0.801], [-3.205, 4.532, 2.403], [-1.602, 5.665, 2.403], [0.0, 0.0, 2.403], [-4.807, 5.665, 2.403], [0.0, 4.532, 2.403], [-1.602, 1.133, 2.403], [-1.602, 6.798, 4.006], [-3.205, 3.399, 4.006], [1.602, 2.266, 4.006], [-3.205, 7.931, 4.006], [-1.602, 2.266, 4.006], [0.0, 3.399, 4.006], [-3.208, 4.545, 5.603], [-1.597, 5.669, 5.597], [-0.011, -0.018, 5.627], [-4.82, 5.653, 5.615], [0.006, 4.53, 5.615], [-1.602, 1.131, 5.61], [-1.608, 6.839, 7.166], [-1.618, 2.298, 7.191], [-4.796, 6.774, 7.219], [-3.221, 3.425, 7.211], [-3.215, 7.936, 7.247], [0.022, 3.384, 7.235], [-1.611, 5.656, 8.728], [-0.035, 4.456, 8.847], [-1.713, 1.327, 8.895], [-3.142, 4.485, 8.881], [-4.763, 5.722, 8.982], [-1.666, 3.338, 10.663], [-0.416, 0.368, 10.635], [-2.756, 6.379, 10.773], [1.05, 2.708, 10.798], [-0.096, 5.633, 10.784], [-4.306, 4.039, 10.844], [-1.114, 1.841, 12.899], [-2.189, 4.861, 12.95], [-4.864, 5.631, 12.959], [0.489, 4.133, 12.954], [-3.256, 7.888, 12.982], [-0.586, 7.124, 12.991], [2.619, 4.87, 15.177], [1.006, 2.599, 15.183], [-1.65, 3.354, 15.177], [-4.322, 4.115, 15.189], [-0.05, 5.62, 15.179], [-2.731, 6.378, 15.182], [-1.124, 1.848, 17.403], [0.486, 4.113, 17.408], [-2.189, 4.864, 17.407], [-4.87, 5.619, 17.419], [-0.588, 7.135, 17.41], [-3.26, 7.891, 17.405]]}, "structure_relaxed_in_r2scan": {"lattice_angstrom": [[3.205, 4.532, 0.0], [-6.409, 4.532, 0.0], [-0.307, -3.146, 32.564]], "species": ["W", "W", "W", "W", "W", "W", "W", "W", "W", "W", "W", "W", "B", "P", "P", "B", "P", "P", "P", "P", "B", "B", "B", "B", "P", "B", "P", "B", "P", "B", "P", "B", "P", "B", "P", "B", "P", "B", "P", "B", "P", "B", "P", "B", "P", "B", "P", "B", "P", "B", "P", "B", "P", "B", "P", "B", "P", "B", "P", "B", "P", "B", "P", "B", "P", "B", "P", "B", "P", "B", "P", "B", "B", "B", "P", "P", "P", "P", "B", "P", "B", "P", "W", "W", "W", "W", "W", "W", "W", "W", "W", "W", "W", "W", "W", "W", "W", "W", "W", "W", "W", "W", "W", "W", "W", "W"], "cartesian_positions_angstrom": [[-2.962, 4.316, -12.976], [1.289, 5.781, -12.966], [-4.053, 7.331, -12.949], [-5.64, 5.065, -12.932], [-1.375, 6.561, -12.941], [-0.317, 3.545, -12.904], [-2.492, 2.717, -10.79], [-1.839, 8.085, -10.78], [-3.535, 5.899, -10.681], [0.204, 2.003, -10.689], [-0.861, 5.02, -10.679], [1.888, 4.35, -10.7], [-1.656, 1.514, -9.183], [-3.218, 4.117, -9.065], [0.222, 3.691, -8.922], [-4.75, 6.762, -8.84], [-3.109, 7.825, -8.786], [1.615, 5.602, -7.272], [-4.84, 5.699, -7.18], [-1.6, 5.754, -7.219], [-3.201, 4.627, -7.183], [-6.377, 4.486, -7.171], [-0.028, 4.547, -7.15], [-1.59, 6.798, -5.582], [-3.208, 3.403, -5.638], [1.591, 2.276, -5.585], [-3.192, 7.915, -5.578], [-1.604, 2.266, -5.646], [-0.009, 3.391, -5.6], [-3.205, 4.532, -4.006], [-1.602, 5.665, -4.006], [0.0, 0.0, -4.006], [-4.807, 5.665, -4.006], [0.0, 4.532, -4.006], [-1.602, 1.133, -4.006], [-1.602, 6.798, -2.403], [-3.205, 3.399, -2.403], [1.602, 2.266, -2.403], [-3.205, 7.931, -2.403], [-1.602, 2.266, -2.403], [0.0, 3.399, -2.403], [-3.205, 4.532, -0.801], [-1.602, 5.665, -0.801], [0.0, 0.0, -0.801], [-4.807, 5.665, -0.801], [0.0, 4.532, -0.801], [-1.602, 1.133, -0.801], [-1.602, 6.798, 0.801], [-3.205, 3.399, 0.801], [1.602, 2.266, 0.801], [-3.205, 7.931, 0.801], [-1.602, 2.266, 0.801], [0.0, 3.399, 0.801], [-3.205, 4.532, 2.403], [-1.602, 5.665, 2.403], [0.0, 0.0, 2.403], [-4.807, 5.665, 2.403], [0.0, 4.532, 2.403], [-1.602, 1.133, 2.403], [-1.602, 6.798, 4.006], [-3.205, 3.399, 4.006], [1.602, 2.266, 4.006], [-3.205, 7.931, 4.006], [-1.602, 2.266, 4.006], [0.0, 3.399, 4.006], [-3.203, 4.545, 5.602], [-1.591, 5.665, 5.595], [-0.002, -0.019, 5.612], [-4.814, 5.652, 5.609], [0.008, 4.525, 5.618], [-1.595, 1.125, 5.608], [-1.597, 6.83, 7.155], [-1.617, 2.295, 7.195], [-4.781, 6.783, 7.2], [-3.216, 3.425, 7.201], [-3.197, 7.948, 7.249], [0.019, 3.384, 7.234], [-1.6, 5.674, 8.73], [-0.033, 4.426, 8.88], [-1.724, 1.3, 8.886], [-3.128, 4.483, 8.878], [-4.742, 5.79, 8.976], [-1.718, 3.431, 10.609], [-0.462, 0.44, 10.687], [-2.784, 6.446, 10.761], [1.045, 2.798, 10.751], [-0.086, 5.71, 10.777], [-4.357, 4.102, 10.808], [-1.12, 1.93, 12.888], [-2.214, 4.92, 12.932], [-4.885, 5.687, 12.95], [0.471, 4.201, 12.935], [-3.281, 7.948, 12.965], [-0.603, 7.193, 12.963], [2.591, 4.933, 15.164], [0.991, 2.66, 15.16], [-1.672, 3.419, 15.174], [-4.343, 4.178, 15.172], [-0.077, 5.68, 15.163], [-2.751, 6.444, 15.17], [-1.143, 1.903, 17.384], [0.465, 4.168, 17.403], [-2.208, 4.922, 17.395], [-4.884, 5.675, 17.4], [-0.614, 7.19, 17.396], [-3.281, 7.949, 17.395]]}}], "notes_on_the_results": {"notes": ["in cell 2 the two interfaces together are rich in the semiconductor's anions, as the search could choose among a face's endings and add atoms; a real contact with fewer to draw on could have another barrier", "the search could add or remove atoms at the chemical potentials given, as if from a reservoir, and the interface energy includes what that gained; had the two crystals been their only source, with pure elements left over, the same cells would give 2.33 J/m², or less if those elements reacted in turn"]}, "run_times": ["structure search with the learned potential PET-MAD, 2 runs (88 to 106 atoms): 771 to 781 s each on 16 vCPUs (AMD EPYC).", "r²SCAN relaxation in our DFT code, 2 runs (88 to 106 atoms): 101 to 336 s each on 16 vCPUs (AMD EPYC, Intel Xeon).", "r²SCAN single point in our DFT code (88 atoms): 215 s on 16 vCPUs (AMD EPYC).", "r²SCAN single point in our DFT code (106 atoms): 85 s on 16 vCPUs (AMD EPYC)."]}